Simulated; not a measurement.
{"formula": "BaTi4(PO4)6", "space_group": "R-3", "property": "infrared spectrum", "method": {"name": "r²SCAN, from the harmonic vibrations at Γ and the Born charges", "program": "dft", "known_error": "In our tests of r²SCAN on 200 measured infrared and Raman lines of 41 crystals, half of the frequencies were within 1.6% and nine in ten within 7%, soft ones worst, but no intensity was compared with a measurement."}, "notes": ["By symmetry, the optical modes are 17Ag + 17Eg, seen in Raman spectra alone; and 17Au + 17Eu, seen in infrared spectra alone.", "Only a few kinds of bond are examined in naming a mode's motion, so it may also stretch others.", "The lines are at their harmonic, transverse frequencies. Stability away from Γ wasn't calculated. Intensities are areas, averaged over directions and for a mole of the formula as it's written. A relative one has the largest as 100, and is null where symmetry forbids the line. Brackets give the direction of the field that is absorbed. Only the main shares of the kinetic energy are given.", "The remaining notes are on the crystal's structure and ground state.", "In a wide-gap oxide of Ti, V, Nb, Ta, Mo or W, the gap in r²SCAN is typically 0 to 15% below the measured edge of absorption, by our tests."], "caution": "Some of these results are doubtful; see the notes after them.", "values": {"infrared_active_lines": 34, "strongest_line_cm-1": 973, "its_intensity_km_per_mol": 12738, "total_intensity_km_per_mol": 56336, "highest_polar_longitudinal_frequency_cm-1": 1238, "lines": [{"frequency_cm-1": 56, "symmetry": "Eu (⊥ c)", "relative_intensity": 1, "raman_active": false, "kinetic_energy": "Ba 78%"}, {"frequency_cm-1": 93, "symmetry": "Eg", "relative_intensity": null, "raman_active": true, "kinetic_energy": "O 88%", "motion": "turns PO₄ groups"}, {"frequency_cm-1": 123, "symmetry": "Au (∥ c)", "relative_intensity": 0, "raman_active": false, "kinetic_energy": "O 56%, Ba 31%"}, {"frequency_cm-1": 129, "symmetry": "Eu (⊥ c)", "relative_intensity": 0, "raman_active": false, "kinetic_energy": "O 84%", "motion": "turns PO₄ groups"}, {"frequency_cm-1": 130, "symmetry": "Ag", "relative_intensity": null, "raman_active": true, "kinetic_energy": "O 95%", "motion": "turns PO₄ groups"}, {"frequency_cm-1": 150, "symmetry": "Eg", "relative_intensity": null, "raman_active": true, "kinetic_energy": "O 83%", "motion": "turns PO₄ groups"}, {"frequency_cm-1": 155, "symmetry": "Ag", "relative_intensity": null, "raman_active": true, "kinetic_energy": "O 64%, Ti 31%", "motion": "turns PO₄ groups"}, {"frequency_cm-1": 156, "symmetry": "Au (∥ c)", "relative_intensity": 0, "raman_active": false, "kinetic_energy": "O 62%, Ba 24%"}, {"frequency_cm-1": 173, "symmetry": "Eg", "relative_intensity": null, "raman_active": true, "kinetic_energy": "Ti 42%, O 39%, P 19%"}, {"frequency_cm-1": 176, "symmetry": "Au (∥ c)", "relative_intensity": 0, "raman_active": false, "kinetic_energy": "O 58%, Ba 24%, P 18%", "motion": "shifts PO₄ groups"}, {"frequency_cm-1": 177, "symmetry": "Eu (⊥ c)", "relative_intensity": 2, "raman_active": false, "kinetic_energy": "O 57%, Ti 28%"}, {"frequency_cm-1": 187, "symmetry": "Ag", "relative_intensity": null, "raman_active": true, "kinetic_energy": "O 56%, P 23%, Ti 22%"}, {"frequency_cm-1": 191, "symmetry": "Eg", "relative_intensity": null, "raman_active": true, "kinetic_energy": "O 70%, Ti 16%"}, {"frequency_cm-1": 195, "symmetry": "Ag", "relative_intensity": null, "raman_active": true, "kinetic_energy": "O 51%, P 32%, Ti 17%", "motion": "shifts PO₄ groups"}, {"frequency_cm-1": 217, "symmetry": "Eg", "relative_intensity": null, "raman_active": true, "kinetic_energy": "O 74%, P 20%", "motion": "shifts PO₄ groups"}, {"frequency_cm-1": 224, "symmetry": "Ag", "relative_intensity": null, "raman_active": true, "kinetic_energy": "O 79%"}, {"frequency_cm-1": 231, "symmetry": "Au (∥ c)", "relative_intensity": 0, "raman_active": false, "kinetic_energy": "O 95%", "motion": "turns PO₄ groups"}, {"frequency_cm-1": 242, "symmetry": "Eu (⊥ c)", "relative_intensity": 7, "raman_active": false, "kinetic_energy": "O 74%, Ti 18%", "motion": "turns PO₄ groups"}, {"frequency_cm-1": 251, "symmetry": "Eu (⊥ c)", "relative_intensity": 13, "raman_active": false, "kinetic_energy": "O 77%"}, {"frequency_cm-1": 279, "symmetry": "Eg", "relative_intensity": null, "raman_active": true, "kinetic_energy": "O 88%", "motion": "turns PO₄ groups"}, {"frequency_cm-1": 287, "symmetry": "Eu (⊥ c)", "relative_intensity": 0, "raman_active": false, "kinetic_energy": "O 87%"}, {"frequency_cm-1": 290, "symmetry": "Au (∥ c)", "relative_intensity": 13, "raman_active": false, "kinetic_energy": "O 69%, Ti 20%"}, {"frequency_cm-1": 294, "symmetry": "Ag", "relative_intensity": null, "raman_active": true, "kinetic_energy": "O 53%, Ti 40%"}, {"frequency_cm-1": 298, "symmetry": "Au (∥ c)", "relative_intensity": 8, "raman_active": false, "kinetic_energy": "O 76%, Ti 20%", "motion": "turns PO₄ groups"}, {"frequency_cm-1": 304, "symmetry": "Ag", "relative_intensity": null, "raman_active": true, "kinetic_energy": "O 55%, Ti 43%"}, {"frequency_cm-1": 313, "symmetry": "Eu (⊥ c)", "relative_intensity": 2, "raman_active": false, "kinetic_energy": "O 54%, Ti 44%"}, {"frequency_cm-1": 326, "symmetry": "Eg", "relative_intensity": null, "raman_active": true, "kinetic_energy": "O 56%, Ti 39%"}, {"frequency_cm-1": 328, "symmetry": "Au (∥ c)", "relative_intensity": 32, "raman_active": false, "kinetic_energy": "O 69%, Ti 27%"}, {"frequency_cm-1": 335, "symmetry": "Eu (⊥ c)", "relative_intensity": 73, "raman_active": false, "kinetic_energy": "O 59%, Ti 38%"}, {"frequency_cm-1": 348, "symmetry": "Au (∥ c)", "relative_intensity": 8, "raman_active": false, "kinetic_energy": "O 57%, Ti 38%"}, {"frequency_cm-1": 350, "symmetry": "Eg", "relative_intensity": null, "raman_active": true, "kinetic_energy": "O 68%, Ti 29%"}, {"frequency_cm-1": 372, "symmetry": "Eu (⊥ c)", "relative_intensity": 0, "raman_active": false, "kinetic_energy": "O 98%", "motion": "bends PO₄ groups"}, {"frequency_cm-1": 396, "symmetry": "Ag", "relative_intensity": null, "raman_active": true, "kinetic_energy": "O 83%"}, {"frequency_cm-1": 417, "symmetry": "Eg", "relative_intensity": null, "raman_active": true, "kinetic_energy": "O 79%, Ti 19%", "motion": "bends PO₄ groups"}, {"frequency_cm-1": 426, "symmetry": "Ag", "relative_intensity": null, "raman_active": true, "kinetic_energy": "O 97%", "motion": "bends PO₄ groups"}, {"frequency_cm-1": 429, "symmetry": "Eu (⊥ c)", "relative_intensity": 3, "raman_active": false, "kinetic_energy": "O 93%", "motion": "bends PO₄ groups"}, {"frequency_cm-1": 439, "symmetry": "Au (∥ c)", "relative_intensity": 0, "raman_active": false, "kinetic_energy": "O 89%", "motion": "bends PO₄ groups"}, {"frequency_cm-1": 452, "symmetry": "Eg", "relative_intensity": null, "raman_active": true, "kinetic_energy": "O 91%", "motion": "bends PO₄ groups"}, {"frequency_cm-1": 452, "symmetry": "Ag", "relative_intensity": null, "raman_active": true, "kinetic_energy": "O 95%", "motion": "bends PO₄ groups"}, {"frequency_cm-1": 483, "symmetry": "Au (∥ c)", "relative_intensity": 0, "raman_active": false, "kinetic_energy": "O 61%, Ti 39%"}, {"frequency_cm-1": 528, "symmetry": "Eg", "relative_intensity": null, "raman_active": true, "kinetic_energy": "O 61%, P 38%", "motion": "bends PO₄ groups"}, {"frequency_cm-1": 533, "symmetry": "Eu (⊥ c)", "relative_intensity": 3, "raman_active": false, "kinetic_energy": "O 64%, P 34%", "motion": "bends PO₄ groups"}, {"frequency_cm-1": 556, "symmetry": "Au (∥ c)", "relative_intensity": 0, "raman_active": false, "kinetic_energy": "O 66%, P 31%", "motion": "bends PO₄ groups"}, {"frequency_cm-1": 565, "symmetry": "Ag", "relative_intensity": null, "raman_active": true, "kinetic_energy": "O 67%, P 32%", "motion": "bends PO₄ groups"}, {"frequency_cm-1": 582, "symmetry": "Eu (⊥ c)", "relative_intensity": 4, "raman_active": false, "kinetic_energy": "O 49%, P 40%", "motion": "bends PO₄ groups"}, {"frequency_cm-1": 585, "symmetry": "Au (∥ c)", "relative_intensity": 0, "raman_active": false, "kinetic_energy": "O 49%, P 40%", "motion": "bends PO₄ groups"}, {"frequency_cm-1": 592, "symmetry": "Ag", "relative_intensity": null, "raman_active": true, "kinetic_energy": "O 57%, P 30%", "motion": "bends PO₄ groups"}, {"frequency_cm-1": 609, "symmetry": "Eg", "relative_intensity": null, "raman_active": true, "kinetic_energy": "O 60%, P 27%", "motion": "bends PO₄ groups"}, {"frequency_cm-1": 626, "symmetry": "Au (∥ c)", "relative_intensity": 2, "raman_active": false, "kinetic_energy": "O 58%, P 39%", "motion": "bends PO₄ groups"}, {"frequency_cm-1": 634, "symmetry": "Eg", "relative_intensity": null, "raman_active": true, "kinetic_energy": "O 62%, P 30%", "motion": "bends PO₄ groups"}, {"frequency_cm-1": 645, "symmetry": "Eu (⊥ c)", "relative_intensity": 1, "raman_active": false, "kinetic_energy": "O 67%, P 25%", "motion": "bends PO₄ groups"}, {"frequency_cm-1": 666, "symmetry": "Ag", "relative_intensity": null, "raman_active": true, "kinetic_energy": "O 67%, P 22%", "motion": "bends PO₄ groups"}, {"frequency_cm-1": 973, "symmetry": "Eu (⊥ c)", "relative_intensity": 100, "raman_active": false, "kinetic_energy": "O 62%, P 38%", "motion": "stretches P–O antisymmetrically"}, {"frequency_cm-1": 979, "symmetry": "Eg", "relative_intensity": null, "raman_active": true, "kinetic_energy": "O 63%, P 37%", "motion": "stretches P–O antisymmetrically"}, {"frequency_cm-1": 989, "symmetry": "Ag", "relative_intensity": null, "raman_active": true, "kinetic_energy": "O 59%, P 40%", "motion": "stretches P–O antisymmetrically"}, {"frequency_cm-1": 990, "symmetry": "Eu (⊥ c)", "relative_intensity": 82, "raman_active": false, "kinetic_energy": "O 62%, P 38%", "motion": "stretches P–O antisymmetrically"}, {"frequency_cm-1": 997, "symmetry": "Eg", "relative_intensity": null, "raman_active": true, "kinetic_energy": "O 60%, P 40%", "motion": "stretches P–O antisymmetrically"}, {"frequency_cm-1": 1001, "symmetry": "Au (∥ c)", "relative_intensity": 74, "raman_active": false, "kinetic_energy": "O 60%, P 39%", "motion": "stretches P–O antisymmetrically"}, {"frequency_cm-1": 1003, "symmetry": "Eg", "relative_intensity": null, "raman_active": true, "kinetic_energy": "O 65%, P 35%", "motion": "stretches P–O antisymmetrically"}, {"frequency_cm-1": 1010, "symmetry": "Eu (⊥ c)", "relative_intensity": 0, "raman_active": false, "kinetic_energy": "O 63%, P 37%", "motion": "stretches P–O antisymmetrically"}, {"frequency_cm-1": 1013, "symmetry": "Ag", "relative_intensity": null, "raman_active": true, "kinetic_energy": "O 60%, P 39%", "motion": "stretches P–O antisymmetrically"}, {"frequency_cm-1": 1051, "symmetry": "Eu (⊥ c)", "relative_intensity": 0, "raman_active": false, "kinetic_energy": "O 96%", "motion": "stretches P–O"}, {"frequency_cm-1": 1053, "symmetry": "Eg", "relative_intensity": null, "raman_active": true, "kinetic_energy": "O 94%", "motion": "stretches P–O"}, {"frequency_cm-1": 1054, "symmetry": "Au (∥ c)", "relative_intensity": 2, "raman_active": false, "kinetic_energy": "O 94%", "motion": "stretches P–O symmetrically"}, {"frequency_cm-1": 1080, "symmetry": "Ag", "relative_intensity": null, "raman_active": true, "kinetic_energy": "O 98%", "motion": "stretches P–O symmetrically"}, {"frequency_cm-1": 1193, "symmetry": "Au (∥ c)", "relative_intensity": 0, "raman_active": false, "kinetic_energy": "O 69%, P 31%", "motion": "stretches P–O antisymmetrically"}, {"frequency_cm-1": 1198, "symmetry": "Au (∥ c)", "relative_intensity": 7, "raman_active": false, "kinetic_energy": "O 68%, P 32%", "motion": "stretches P–O antisymmetrically"}, {"frequency_cm-1": 1218, "symmetry": "Ag", "relative_intensity": null, "raman_active": true, "kinetic_energy": "O 65%, P 34%", "motion": "stretches P–O antisymmetrically"}]}, "structure": {"cell": {"a": 8.296, "c": 23.272}, "sites": [["Ba", "3a", 0, 0, 0], ["Ti", "6c", 0, 0, 0.151], ["Ti", "6c", 0, 0, 0.3521], ["P", "18f", 0.0002, 0.283, 0.7488], ["O", "18f", 0.0091, 0.1893, 0.0954], ["O", "18f", 0.0324, 0.8304, 0.1961], ["O", "18f", 0.0668, 0.2156, 0.3971], ["O", "18f", 0.0797, 0.2203, 0.6997]], "relaxed_in": "r²SCAN", "starting_structure": "a calculated one from the Materials Cloud three-dimensional crystals database, as copied in the data set Massive Atomic Diversity"}, "ground_state": {"method": "r²SCAN", "program": "dft", "energy_above_hull_meV_per_atom": 0, "magnetic_order": "none"}, "notes_on_the_results": {"notes": ["The second strongest line, at 990 cm⁻¹, is 82% as strong as the strongest, so a small error could make them change places.", "The Born charges, as means over directions and each element's atoms, are 2.85 for Ba, 5.92 for Ti, 4.80 for P and −2.30 for O. A line's dipole needn't follow from the mean Born charges, since their principal values run from 3.69 to 5.73 for P and from −5.06 to −0.98 for O."]}, "run_times": {"this_property": ["r²SCAN DFPT Γ-point phonons, permittivity and Born charges with their ground state (35 atoms, 25 k-points, further k-points of its own for the field's response): 85 s on 16 vCPUs (AMD EPYC)."]}}